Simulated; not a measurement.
{"formula": "Ag2CdSiSe3S", "space_group": "Cm", "property": "band gap", "method": {"name": "HSE06, without phonons or spin–orbit coupling, but for the values that name the coupling", "program": "dft", "known_error": "In our tests on 80 compounds of Cu or Ag, HSE06 missed the measured gap by 0.35 eV on average, and was usually too narrow."}, "notes": ["Coordinates of k are in the reciprocal axes of the conventional cell."], "structure": {"cell": {"a": 8.05, "b": 8.15, "c": 7.134, "beta": 123.7}, "sites": [["Ag", "4b", 0, 0.2306, 0], ["Cd", "2a", 0.5129, 0, 0.4841], ["Si", "2a", 1.0122, 0, 0.4836], ["Se", "2a", 0.671, 0, 0.2409], ["Se", "4b", 0.1158, 0.222, 0.7178], ["S", "2a", 0.1263, 0, 0.2756]], "relaxed_in": "r²SCAN+rVV10", "starting_structure": "a calculated one from the Open Quantum Materials Database"}, "values": {"band_gap_eV": 1.52, "gap_type": "indirect", "valence_top_at": "zone-boundary point k = (1, 0, −0.5)", "conduction_bottom_at": "Γ", "least_direct_gap_eV": 1.65, "least_direct_gap_at": "Γ", "band_gap_with_spin_orbit_eV": 1.5}, "ground_state": {"method": "r²SCAN+rVV10", "program": "dft", "energy_above_hull_meV_per_atom": 43, "band_gap_eV": 0.89, "magnetic_order": "none"}, "notes_on_the_results": {"notes": ["The gap with spin–orbit coupling is HSE06's, less the 0.02 eV that the coupling takes from the gap in r²SCAN on this structure."]}, "run_times": {"this_property": ["HSE06 single point with band energies (8 atoms, 75 k-points, bands at 2 k-points): 52 s on 16 vCPUs (AMD EPYC).", "r²SCAN single point, 2 runs (8 atoms): 15 s (60 k-points) and 39 s (200 k-points) on 4 vCPUs (Intel Xeon).", "r²SCAN single point with band energies (8 atoms, 128 k-points, bands at 173 k-points): 18 s on 16 vCPUs (AMD EPYC).", "r²SCAN single point with band energies (8 atoms, 128 k-points, bands at 10 k-points): 22 s on 4 vCPUs (AMD EPYC).", "r²SCAN+SOC single point with band energies (8 atoms, 75 k-points, with a search for the band edges over many further k-points): 2.2 min on 16 vCPUs (AMD EPYC).", "Together these used 59 vCPU-minutes.", "Of these, the runs added for a study of the band edges with spin–orbit coupling (methods run: r²SCAN, r²SCAN+SOC) used 45 vCPU-minutes.", "A calculation may also rest on runs that weren't added for it."]}}